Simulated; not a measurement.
{"formula": "AgIn2PSe2", "space_group": "I-4m2", "property": "point defect", "of": {"defect": "Cr on In's site"}, "method": {"name": "HSE06 supercell at one k-point, with the atoms held where r²SCAN+rVV10 left them after a search in PBEsol, and corrected for its size", "program": "VASP 6.6.1, with our DFT code for the band gap and the permittivities, and pydefect 0.10.1 for the correction", "known_error": "Twelve levels of V to Ni in five semiconductors, none an oxide or halide, lay 0.2 eV too near the valence band on average and up to 0.75."}, "notes": ["VASP then ran HSE06 on four of the defect's structures and on the perfect cell, with the atoms held. Those are the states that were stable in r²SCAN or might become so, with any other spin that lay lowest in PBEsol but that neither of the two could hold, and the hybrid hasn't tested any other charge. The valence-band top is the perfect cell's highest level, moved by r²SCAN's step from its k-point to the true top, and the gap of 0.9 eV is HSE06's by our DFT code.", "Where Cr has a partly filled d or f shell, its levels are less sure, since its structures and spins come from semilocal functionals, and a hybrid too can misplace such a shell.", "Only the nearest neighbours are listed, so longer bonds may be left out.", "The remaining notes are on the crystal's structure and ground state.", "r²SCAN+rVV10 puts Cu's and Ag's filled d levels too high, so such a compound's gap is typically 0.6 to 1.1 eV too narrow, and can close."], "caution": "Some of these results are doubtful; see the notes after them.", "structure": {"cell": {"a": 4.18, "c": 18.456}, "sites": [["Ag", "2a", 0, 0, 0], ["In", "4e", 0, 0, 0.3289], ["P", "2c", 0, 0.5, 0.25], ["Se", "4f", 0, 0.5, 0.5865]], "relaxed_in": "r²SCAN+rVV10", "starting_structure": "a calculated one, made by putting other elements into a structure from the Materials Project or the Crystallography Open Database and relaxing it with the learned potential PET-OMat"}, "values": {"host_band_gap_eV": 0.86, "stable_charges": [0, -1], "transition_levels": [{"charges": "0/-1", "above_valence_band_eV": 0.67, "below_conduction_band_eV": 0.19}]}, "ground_state": {"method": "r²SCAN+rVV10", "program": "our DFT code", "energy_above_hull_meV_per_atom": 16, "magnetic_order": "none"}, "notes_on_the_results": {"notes": ["Charges from +3 to −3 were calculated, in a supercell of 54 atoms whose images lie 12.5 Å apart. There, at one mean-value k-point, away from Γ, VASP relaxed 39 defect structures with PBEsol, and then, with r²SCAN+rVV10, the best at each charge that the defect held. A relaxation stops, often at its first step in the second functional, once it is predicted to gain under 4 meV more in the first or 8 meV in the second, and that gain is counted. One that runs out of steps may have up to 50 meV left. The size correction (after Kumagai and Oba) uses a static permittivity of 10.1 to 11.3 by axis, from our DFT code's perturbation theory with r²SCAN. That functional gives this crystal a direct gap of only 0.37 eV, so the permittivity is a rough one, from a coarse k-mesh that avoids the points of high symmetry.", "As the Fermi level rises through the gap, the defect's charge goes from 0 to −1. (0/−1) lies 0.67 eV above the valence-band top and 0.19 eV below the conduction-band bottom. No positive state was found to be stable in the gap (though the crossing (+1/0) lies only 0.26 eV inside the valence band).", "Counting from the valence-band top, the study from r²SCAN+rVV10's energies, in the same gap, has no level in the gap.", "At a charge of 0, with three unpaired electrons and 86% of the atoms' spin on one Cr, it has 2 P at 2.38 Å and 2 Se at 2.43 Å, where In had 2 P at 2.55 Å and 2 Se at 2.61 Å. At a charge of −1, with four unpaired electrons and 91% of the atoms' spin on one Cr, it has 2 P at 2.39 to 2.42 Å and 2 Se at 2.49 Å, where In had 2 P at 2.55 Å and 2 Se at 2.61 Å.", "In HSE06 some of the charge is in a band at a charge of +3, so that state is left out."]}, "run_times": {"this_property": ["Our DFT code, r²SCAN single point, 2 runs (6 atoms): 8 s (64 k-points) and 12 s (243 k-points) on 4 vCPUs (AMD EPYC).", "Our DFT code, r²SCAN single point with band energies, 4 runs (6 atoms): from 8 s (147 k-points, bands at 4 k-points) to 20 s (144 k-points, bands at 92 k-points) on 4 vCPUs (AMD EPYC), summing to 49 s.", "Our DFT code, HSE06 single point, 2 runs (6 atoms, 147 k-points): 35 to 42 s each on 16 vCPUs (AMD EPYC).", "Our DFT code, r²SCAN DFPT permittivity and Born charges with their ground state (6 atoms, 64 k-points): 3.1 min on 4 vCPUs (AMD EPYC).", "Our DFT code, r²SCAN DFPT Γ-point phonons with their ground state (6 atoms, 64 k-points): 12 min on 4 vCPUs (AMD EPYC).", "pydefect, finite-size charge corrections, 47 runs: 2 to 4 s each on 4 vCPUs, summing to 1.8 min.", "Its runs, timed or not, include those on the perfect crystal, and the semilocal search for the defect's structures."]}}